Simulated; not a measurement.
{"formula": "TaCoNi4", "space_group": "F-43m", "property": "magnetic ground state among collinear orders", "method": {"name": "r²SCAN", "program": "dft", "known_error": "On metals of V to Ni other than oxides and halides in our tests, it told rightly whether a magnet has a net moment or is an antiferromagnet in 82 of 96, made strong magnets' net moments 14% too large on average, and gave moments to 13 of 22 that have no magnetic order. Its competing phases and elements may have used any of our builds. Put on one zero, their energies agreed within 0.13 meV per atom in nine of ten, but about one magnetic run in fifty ended in another state."}, "notes": ["The moments are spins alone, and a site's is that within a sphere whose radius is about 0.4 of its atom's shortest bond.", "The values with spin–orbit coupling rest on a further run, with no atom moved and the spins started along c. All the others leave it out.", "Moments that are too large can reverse the polarisation's sign, as they do in iron.", "r²SCAN puts the magnetic metals Cr, Fe and Co too low in energy beside many of their compounds, so one that has been made can seem unstable, most of all where that element is among its competing phases.", "In our tests r²SCAN made most magnetic metals' net moments too large, a few by over half. A weak moment can be several times too large, and even a large one may not be real."], "caution": "Some of these results are doubtful; see the notes after them.", "structure": {"cell": {"a": 6.546}, "sites": [["Ta", "4a", 0, 0, 0], ["Co", "4c", 0.25, 0.25, 0.25], ["Ni", "16e", 0.6242, 0.6242, 0.6242]], "relaxed_in": "r²SCAN", "starting_structure": "a calculated one from the Alexandria database"}, "values": {"magnetic_order": "ferromagnetic", "kind_of_order_is_decided_in_this_method": true, "net_moment_μB_per_formula_unit": 2.11, "magnetisation_T": 0.35, "site_moments_μB": {"Ta": -0.17, "Co": 1.78, "Ni": 0.21}, "spin_polarisation_at_fermi_level_percent": -14, "with_spin_orbit": {"sizes_of_spin_moments_μB": {"Ta": 0.17, "Co": 1.78, "Ni": 0.21}, "net_spin_moment_μB_per_formula_unit": 2.15}, "without_it_on_the_same_k_points": {"sizes_of_spin_moments_μB": {"Ta": 0.17, "Co": 1.78, "Ni": 0.21}, "net_spin_moment_μB_per_formula_unit": 2.15}, "list_of_orders": [{"order": "parallel spins", "energy_meV_per_magnetic_atom": 0}, {"order": "spins opposed in 1/4 of the Co–Co pairs at 4.63 Å and half at 6.55 Å", "energy_meV_per_magnetic_atom": 30}, {"order": "spins opposed in half of the Co–Co pairs at 4.63 Å and all at 6.55 Å", "energy_meV_per_magnetic_atom": 39}, {"order": "spins opposed in 2/3 of the Co–Co pairs at 4.63 Å and 1/3 at 6.55 Å", "energy_meV_per_magnetic_atom": 70}]}, "ground_state": {"method": "r²SCAN", "program": "dft", "energy_above_hull_meV_per_atom": 59}, "notes_on_the_results": {"notes": ["By their coarse meshes of k-points, the list's energies can be several meV off.", "The polarisation is averaged over about 0.1 eV, and is negative since it favours the minority spin.", "This is the lowest state found from six collinear starts. The list's distances and energies, per Co, are from rougher runs with fewer k-points, on the structure relaxed from parallel spins. With the two compared states relaxed and with the full k-points, the best other state of short period (spins opposed in half of the pairs at 4.63 Å and all at 6.55 Å) lies 39 meV per Co higher. An order that turns over less often, as with two layers up and two down, or unevenly, as with one spin in four, lies closer to parallel spins, at +30 meV per Co in the rougher runs, but isn't counted as the best other state. The list leaves out further states, from +75 up."]}}